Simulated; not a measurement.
{"formula": "Sr4GaAl", "space_group": "P4/mmm", "property": "plasma frequency and Fermi velocity", "method": {"name": "r²SCAN", "program": "The DFT code and BoltzTraP2 26.3.1", "known_error": "In our tests on 28 metals, its plasma frequencies missed the measured ones by 13% in the median and were mostly too high, most of all in the magnets Fe and FeSn, at 1.7 and 2.6 times the measured."}, "notes": ["BoltzTraP2 interpolated the bands from 255 irreducible k-points. The sums over the Fermi surface are at 300 K, without spin–orbit coupling. The plasma frequency is Drude's, unscreened. All electrons are taken to have one mean free path λ, which isn't calculated. Correlations that make electrons heavier are left out.", "These are the figures of the magnetic order that is given, and can change much with that order."], "caution": "The crystal's structure or ground state is in some doubt; see the notes after the results.", "structure": {"cell": {"a": 3.948, "c": 14.759}, "sites": [["Sr", "2g", 0, 0, 0.3671], ["Sr", "2h", 0.5, 0.5, 0.1266], ["Ga", "1a", 0, 0, 0], ["Al", "1d", 0.5, 0.5, 0.5]], "relaxed_in": "r²SCAN", "starting_structure": "a calculated one from the Alexandria database"}, "values": {"plasma_frequency_eV": 3.22, "rms_fermi_velocity_1e5_m_per_s": 5.82, "resistivity_times_mean_free_path_1e-16_ohm_m2": 29.9, "lowest_plasma_frequency_eV": 1.66, "highest_plasma_frequency_eV": 3.77, "resistivity_times_mean_free_path_along_best_axis_1e-16_ohm_m2": 22.7, "resistivity_times_mean_free_path_along_worst_axis_1e-16_ohm_m2": 81.5, "spin_polarisation_of_current_percent": 1}, "ground_state": {"method": "r²SCAN", "program": "dft", "energy_above_hull_meV_per_atom": 53, "magnetic_order": "ferrimagnetic"}, "notes_on_the_results": {"notes": ["The plasma frequency is 3.77 eV in the ab plane and 1.66 along c, with a root mean square of 3.22.", "The resistivity times λ is 22.7 × 10⁻¹⁶ Ω m² in the ab plane and 81.5 along c, with a harmonic mean of 29.9.", "The mean plasma frequency is 2.29 eV for the spin of the positive moments and 2.27 eV for the spin of the negative moments, which add in squares. In these sums the two spins have 0.22 and 0.23 states per eV and atom, with root-mean-square velocities of 5.96 and 5.70 × 10⁵ m/s. With one relaxation time, the current's spin polarisation is 1%, in favour of the spin of the positive moments.", "The remaining notes are on the crystal's structure and ground state.", "DFT often gives a metal weak moments that the real one lacks, so this one's may not be real."]}, "run_times": {"this_property": ["r²SCAN single point with band energies, 5 runs (6 atoms, 392 k-points, spin-polarised): from 18 s (bands at 98 k-points) to 34 s (bands at 320 k-points) on 16 vCPUs (AMD EPYC), summing to 2.0 min.", "BoltzTraP2, band interpolation and Boltzmann transport, 3 runs (6 atoms): from 8 s (11 bands, 98 irreducible k-points) to 9 s (11 bands, 45 irreducible k-points) on 4 vCPUs (Intel Xeon), summing to 25 s.", "Together these used 34 vCPU-minutes."]}}